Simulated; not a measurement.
{"formula": "La2AgAuSn2", "space_group": "P3m1", "property": "optical response and colour of a metal", "method": {"name": "r²SCAN", "program": "dft", "known_error": "In our tests on 21 metals, its reflectance near 633 nm missed the measured one by 4 percentage points in the median, but by 19 to 28 in copper, TiN and AuAl₂, and in an earlier test by 38 in VN."}, "notes": ["The spectrum is that of independent particles, without local fields or spin–orbit coupling. The free electrons' damping isn't calculated, but taken as 0.1 eV. The transitions between bands are smeared by 0.1 eV, and their lifetimes, which would smooth peaks and dips, are left out.", "A reflectance is a flat surface's at normal incidence, and the colour is that of its mirror reflection in daylight. They and ε are means over polarisations. The film is free-standing and has that mean ε, and the sunlight is AM1.5G. The sphere is far smaller than the wavelength, and a value for a range is a mean over photon energy.", "r²SCAN misplaces the f levels of La, so the transitions from or to them are unreliable."], "caution": "Some of these results are doubtful; see the notes after them.", "values": {"unscreened_plasma_energy_of_free_electrons_eV": null, "polarisation_of_plasmon_and_onset": "none, as they are those of the mean ε", "lowest_plasmon_eV": null, "interband_onset_eV": null, "reflectance_percent": {"450 nm": 53, "550 nm": 51, "633 nm": 60, "650 nm": 61}, "permittivity_at_633_nm": {"ε1": -4.4, "ε2": 24}, "interband_ε2": {"0.5 eV": 13, "0.75 eV": 11, "1 eV": 13, "1.25 eV": 22, "1.5 eV": 40, "2 eV": 22, "3 eV": 11, "5 eV": 8.6}, "plasmonic_quality_−ε1/ε2_at_633_nm": 0.18, "colour_CIELAB": {"L*": 78, "a*": 6, "b*": 1, "C*": 6}, "sunlight_absorbed_by_an_opaque_piece_percent": 46, "daylight_through_a_10_nm_film_percent": 25, "width_of_hyperbolic_range_eV": 0.0, "absorption_of_a_small_sphere_in_water_um2_per_um3": {"400 to 700 nm": 16, "700 to 1350 nm": 2.3}, "mean_interband_ε2_from_800_to_2500_nm": 19}, "structure": {"cell": {"a": 4.791, "c": 8.016}, "sites": [["La", "1a", 0, 0, 0], ["La", "1a", 0, 0, 0.4965], ["Ag", "1b", "1/3", "2/3", 0.7061], ["Au", "1c", "2/3", "1/3", 0.2026], ["Sn", "1b", "1/3", "2/3", 0.2776], ["Sn", "1c", "2/3", "1/3", 0.7755]], "relaxed_in": "r²SCAN", "starting_structure": "a calculated one from the Open Quantum Materials Database"}, "ground_state": {"method": "r²SCAN", "program": "dft", "energy_above_hull_meV_per_atom": 1, "magnetic_order": "none"}, "notes_on_the_results": {"notes": ["In this method it is a semimetal, whose few free carriers depend on how the Fermi level is smeared. Their plasma energy comes out about 0.9 eV (1.0 across c and 0.5 along c), which is too rough to count as a value, and the plasmon gets none either.", "Up to 8 eV, the mean ε₂ of the transitions between bands has a local peak of 42 at 1.6 eV. It is already over 1 at 0.3 eV, the lowest energy that is looked at, so no onset is given.", "At 633 nm, by axis, ε is 0.47 + 23i across c and −14 + 28i along c. Depending on the polarisation, it reflects 55% across c and 69% along c, a contrast of 14 points.", "The absorption of a small sphere of it in water has no strong, clear peak between 0.5 and 5 eV, but rises to 64 μm² per μm³ by 5 eV. The sphere's plasmon needs ε₁ near −3.5 and a small ε₂.", "From 1.73 eV to 2.73 eV, ε₁ is negative for one polarisation and positive for another, and that is the widest of several such stretches. But to count as hyperbolic it has to be larger in size than ε₂ in both, and no such range is 0.05 eV wide. Within that stretch it comes nearest at 2.35 eV, where ε is 3.5 + 17i across c and −2.8 + 13i along c."]}, "run_times": {"this_property": ["r²SCAN single point with independent-particle optics (6 atoms, 450 k-points, 113 bands, k·p interpolation between the k-points): 87 s on 4 vCPUs (AMD EPYC)."]}}